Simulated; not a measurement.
{"formula": "K5TcO6", "space_group": "C2/m", "property": "spin–orbit splittings at the band edges", "method": {"name": "r²SCAN with spin–orbit coupling", "program": "dft", "known_error": "In our tests on 11 semiconductors with no atom heavier than tellurium, r²SCAN's split-off energies were typically 5% under the measured ones (in Carrier and Wei, arXiv:cond-mat/0403409), while its gaps are usually too narrow, and its spin splittings have had only one test against measurement (Sakano et al., arXiv:1205.3005)."}, "notes": ["The bands, and so the gap, were made self-consistent with spin–orbit coupling, with no atom moved.", "The crystal has an inversion, which with time reversal keeps every level twofold, so no band's spins are split.", "Coordinates of k are in the reciprocal axes of the conventional cell.", "The remaining notes are on the crystal's structure and ground state.", "The gap in r²SCAN is typically 20 to 30% too narrow, by our tests."], "values": {"r²SCAN_gap_without_the_coupling_eV": 1.95, "r²SCAN_gap_with_the_coupling_eV": 1.94, "valence_top_at": "near k = (0.01, 0.96, −0.5)", "conduction_bottom_at": "zone-boundary point k = (0, 1, 0)", "valence_spin_splitting_meV": 0, "valence_spin_splitting_coefficient_α_eV_Å": 0, "conduction_spin_splitting_meV": 0, "conduction_spin_splitting_coefficient_α_eV_Å": 0}, "structure": {"cell": {"a": 6.319, "b": 10.827, "c": 6.153, "beta": 110.63}, "sites": [["K", "2a", 0, 0, 0], ["K", "4g", 0, 0.3326, 0], ["K", "4h", 0, 0.1664, 0.5], ["Tc", "2d", 0, 0.5, 0.5], ["O", "4i", 0.319, 0, 0.6876], ["O", "8j", 0.1874, 0.376, 0.6927]], "relaxed_in": "r²SCAN", "starting_structure": "a calculated one from the Open Quantum Materials Database"}, "ground_state": {"method": "r²SCAN", "program": "dft", "energy_above_hull_meV_per_atom": 0, "magnetic_order": "none"}, "notes_on_the_results": {"notes": ["Without the coupling, the valence edge at the zone-boundary point k = (0, 1, 0.5) has three levels within 185 meV. With it, the second pair of levels there lies 101 meV lower than the first, and the third 186 meV lower. The closest fit to one threefold level has a split-off energy of 16 meV. That doesn't count as a value, since unrelated levels can fit so small an energy by chance.", "Without the coupling, the conduction edge isn't a threefold level that lies clear of the other bands, so it gets no split-off energy."]}, "run_times": {"this_property": ["r²SCAN+SOC single point with band energies (12 atoms, 60 k-points, with a search for the band edges over many further k-points): 14 s on 16 vCPUs (AMD EPYC)."]}}